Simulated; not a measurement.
{"fragment": "SiI3N(C(CH3)(NCH(CH3)2))(CH(CH3)2)", "formula": "SiC8H17N2I3", "face": "NiSi(111)", "about": "Part of a network of reactions for the thermal atomic layer deposition of NiSi on itself. The slab was cut from the crystal at rev-vdW-DF2's lattice (a = 5.156, b = 3.364, c = 5.600 Å), and is 8.2 Å thick, with its lowest 57% of atoms held and Ni and Si outermost. In rev-vdW-DF2 it had the lowest surface energy, by only 1 to 3%, of 39 endings of 9 low-index faces that aren't polar, each in its smallest cell, at chemical potentials midway between those of the film's equilibria with its two neighbouring solids. In rev-vdW-DF2's tests of this slab with Cl, CO and an adatom, a finer k-mesh than the energies' moved an energy of adsorption by up to 0.01 eV (0.8%), a wider cell (where the site was the same) by 0.009 eV (0.7%), and more held layers by 0.03 eV (2.3%), where the percentages are of those energies' mean size.", "method": "Plane-wave PAW DFT. rev-vdW-DF2 made the structures and vibrations, from starts that learned potentials proposed, and r²SCAN+rVV10, optB88-vdW and RPBE are single points on those structures. optB88-vdW is close kin to rev-vdW-DF2, so their agreement shows little, and RPBE has no dispersion, so it binds large fragments too weakly. A star marks what is adsorbed. Each fragment is alone in its cell on a clean face, where a film that grows is crowded and rough. Energies are electronic, with no zero-point energy unless they say so. The slab is Ni56Si64, with its lowest 68 atoms held, in a cell of 1.54 nm² by 27.5 Å, with a dipole correction. Its k-mesh is 2×2 shifted for structures and 3×3 shifted for energies, which are extrapolated from a Gaussian smearing of 0.2 eV. Each energy had a search for lower electronic states. rev-vdW-DF2's also tested for a magnet, and the other methods have spin only where it found one. Free molecules and solids were relaxed in rev-vdW-DF2 too, in cells and meshes of their own, and each method has one cutoff for them and the slab. Atoms count as bonded within 1.22 times the sum of their covalent radii plus 0.1 Å, and hollows of different stacking aren't told apart. Wavenumbers are with the slab held still, so by the reduced mass the stretch of a bond to one of its atoms is too low, by up to about half where that atom is much the lighter.", "search": "The learned potential PET-MAD relaxed 112 starts, which were made by bringing the free molecule down onto the face, so a form that lies behind a barrier isn't among them. It then tried 96 changes to the lowest. Another learned potential relaxed 144 more starts. DFT relaxed 4 of the proposed structures.", "known_errors": ["Against 9 binding energies of H, O and small molecules on Ru, Rh and Ir, derived from measurements, the mean absolute error was 0.33 eV (29% of the mean size) in rev-vdW-DF2, 0.49 (43%) in r²SCAN+rVV10, 0.33 (29%) in optB88-vdW and 0.29 (25%) in RPBE. In rev-vdW-DF2, all of them were too strong. RPBE's error is mostly that of NH₃ and two alkanes, which it binds too weakly or not at all. In rev-vdW-DF2, 7 differences between them of over 0.2 eV (0.61 on average) were 25% off, and 100% had the right sign. So rev-vdW-DF2 missed our pass mark (0.2 eV and 25%, with differences under 50% off and 85% right in sign). Trends between faces are barely tested. No measured case had a halogen, a precursor or a large ligand, or was on Mo or a compound.", "A random 75 early fragments were searched again, about three times as hard and from another seed. In rev-vdW-DF2 that found a state over 0.1 eV lower (3% of a mean formation energy) in 6 of them, by at most 0.8 eV. The larger ones among them had had about 50 to 65 starts on PET-MAD, where later ones have 112."], "adsorption_energy_eV": {"reaction": "SiI3N(C(CH3)(NCH(CH3)2))(CH(CH3)2)(g) → SiI3N(C(CH3)(NCH(CH3)2))(CH(CH3)2)*", "rev-vdW-DF2": -0.7, "r²SCAN+rVV10": -0.87, "optB88-vdW": -0.91, "RPBE": 1.1, "range": "2.01 eV, 225% of their mean size (0.21 eV without RPBE)", "signs": "differ, but only by RPBE's"}, "formation_energy_eV": {"reaction": "8 CH4(g) + 2 NH3(g) + SiH4(g) + 3 HI(g) → SiI3N(C(CH3)(NCH(CH3)2))(CH(CH3)2)* + 14 H2(g)", "rev-vdW-DF2": 3.38, "r²SCAN+rVV10": 4.05, "optB88-vdW": 3.01, "RPBE": 7.61, "range": "4.60 eV, 102% of their mean size (1.04 eV without RPBE)", "signs": "agree"}, "desorption": {"about": "Whole, by detailed balance with an ideal gas, assuming that every collision sticks with no barrier, on 15 sites a nm². It may react sooner. The adsorbate's atoms vibrate harmonically on a rigid slab, with imaginary modes and those under 50 cm⁻¹ raised to that, which understates the entropy of what is loosely bound.", "°C": [200, 300, 400], "rev-vdW-DF2_zero_point_change_on_adsorbing_eV": -0.01, "free_energy_of_adsorption_at_10_Pa_eV": {"r²SCAN+rVV10": [0.72, 1.05, 1.38], "optB88-vdW": [0.69, 1.02, 1.34]}, "log10_rate_constant_per_s": {"r²SCAN+rVV10": [11.2, 12.7, 13.8], "optB88-vdW": [10.9, 12.4, 13.5], "range": [0.3, 0.3, 0.3]}, "unbound_at_this_structure_or_too_weakly_bound_for_a_rate_in": ["rev-vdW-DF2", "RPBE"]}, "in_rev-vdW-DF2": {"bonded": "N to 1 Si", "bonds_to_the_slab_Å": {"N6–Si(s)": [1.99]}, "own_bonds_Å": {"C1–C5": 1.48, "C5–N6": 1.32, "N6–C7": 1.52, "C7–C9": 1.53, "C7–C13": 1.52, "C5–N17": 1.42, "N17–C18": 1.51, "C18–C20": 1.53, "C18–C24": 1.53, "N17–Si28": 1.73, "Si28–I29": 2.47, "Si28–I30": 2.47, "Si28–I31": 2.46}, "bader_charge_e": -0.19, "bader_charges_e": {"C1": -0.02, "C5": 0.91, "N6": -1.28, "C7": 0.28, "C9": 0.01, "C13": 0.01, "N17": -1.45, "C18": 0.32, "C20": 0.02, "C24": 0.02, "Si28": 2.06, "I29": -0.45, "I30": -0.45, "I31": -0.42}, "work_function_eV": {"clean": 4.92, "with_it": 3.96}, "largest_move_of_a_slab_atom_Å": 0.18, "wavenumbers_cm-1": "8 11 15 31 35 49 52 67 77 84 90 98 108 128 138 159 176 179 197 206 225 246 260 264 292 312 317 360 368 385 405 442 461 478 493 588 603 648 812 845 889 901 903 919 925 929 945 1011 1019 1081 1106 1109 1120 1153 1163 1222 1283 1317 1320 1343 1352 1355 1362 1365 1374 1381 1402 1406 1417 1425 1431 1435 1438 1444 1455 1460 2851 2883 2893 2924 2928 2945 2952 2975 2978 3009 3016 3026 3028 3031 3032 3032 3051", "poses_and_their_eV_above_it_on_the_structures_mesh": [["N to 1 Si", 0.0], ["N to 1 Si", 0.04], ["N to 1 Si", 0.07]], "structure_Å": "C1 0.00 0.00 2.16; H2 0.92 0.31 1.62; H3 -0.26 0.78 2.88; H4 -0.80 -0.06 1.40; C5 0.20 -1.30 2.82; N6 0.29 -2.43 2.15; C7 0.43 -3.70 2.96; H8 0.56 -3.34 3.98; C9 1.66 -4.54 2.62; H10 2.55 -3.92 2.40; H11 1.49 -5.21 1.76; H12 1.88 -5.18 3.49; C13 -0.84 -4.54 2.93; H14 -1.01 -5.00 1.94; H15 -0.74 -5.36 3.66; H16 -1.73 -3.95 3.20; N17 0.27 -1.27 4.24; C18 1.58 -0.85 4.87; H19 1.36 -0.84 5.96; C20 2.03 0.56 4.47; H21 1.24 1.31 4.62; H22 2.36 0.59 3.42; H23 2.89 0.85 5.10; C24 2.68 -1.87 4.61; H25 2.90 -1.94 3.53; H26 3.60 -1.54 5.11; H27 2.42 -2.86 4.99; Si28 -1.18 -1.22 5.19; I29 -1.29 0.82 6.58; I30 -1.18 -3.15 6.74; I31 -3.09 -1.26 3.66; Si(s) 0.26 -2.53 0.16"}, "run_times": ["a search for a fragment's poses with the learned potential PET-MAD (151 atoms): 1,832 s on 16 vCPUs (AMD EPYC).", "relaxations with a learned potential, and not DFT (151 atoms): 37 s on one shared H100.", "rev-vdW-DF2 relaxation of a slab, 5 runs (120 to 151 atoms): 55 to 621 s each on 16 vCPUs (AMD EPYC, Intel Xeon).", "rev-vdW-DF2 single point on a slab, with a search for lower electronic states, 3 runs (120 to 151 atoms): 36 to 904 s each on 16 vCPUs (AMD EPYC).", "r²SCAN+rVV10 single point on a slab, with a search for lower electronic states, 2 runs (120 to 151 atoms): 214 to 267 s each on 16 vCPUs (AMD EPYC).", "optB88-vdW single point on a slab, with a search for lower electronic states, 2 runs (120 to 151 atoms): 69 to 170 s each on 16 vCPUs (AMD EPYC, Intel Xeon).", "RPBE single point on a slab, with a search for lower electronic states, 2 runs (120 to 151 atoms): 54 to 84 s each on 16 vCPUs (AMD EPYC).", "rev-vdW-DF2 force constants of an adsorbate by finite differences in the DFT code, 6 runs (151 atoms): 1,018 to 4,542 s each on 16 vCPUs (AMD EPYC, Intel Xeon)."]}